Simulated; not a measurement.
{"reaction": "PtCl2(tmeda) → PtCl2 + tmeda", "what": "Loss of tmeda from dichloro(tetramethylethylenediamine)platinum as a neutral molecule, in the gas", "ligands": {"tmeda": "tetramethylethylenediamine"}, "about": "Each species is calculated as one uncharged molecule in vacuum, in its lowest form found, whatever its form in a real solid, liquid or vapour. Molecules are chosen to fill series, and some have never been made.", "series": ["Loss of tmeda from MCl2(tmeda) as a neutral molecule, in the gas"], "method": {"program": "The DFT code, in Gaussian basis sets, with all electrons and scalar relativity (X2C).", "structures": "Shapes, conformers and spins were searched with the learned potential OrbMol-v2. The lowest few of each spin were then relaxed in PBE0-D3(BJ), which also gave the harmonic vibrations. That used x2c-TZVPPall on C and H, and the energies' basis on other atoms.", "energies": "Single points on those structures, each with a search for lower electronic states, in x2c-TZVPPall (quadruple zeta from K on) with added diffuse functions, and with no counterpoise correction. Open shells are unrestricted, and so is a singlet where that lowers it. Each species has the spin that is lowest in ωB97M-V, which is the main method. ωB97M(2) is a double hybrid. Its second-order term can fail badly for a partly filled d shell, above all in the first row.", "CCSD(T)": "On restricted Hartree–Fock orbitals, in x2c-TZVPPall, plus MP2's change on going to x2c-QZVPPall with added diffuse functions. Hf to Hg instead have cc-pwCVTZ-PP and cc-pwCVQZ-PP, with core potentials. The valence is correlated, with any shells just under it, and the rest is frozen. It isn't extrapolated to a complete basis. Where CCSD(T)'s reference wasn't Hartree–Fock's lowest determinant, both runs of MP2 kept that reference, by maximum overlap. ", "thermal_terms": "An ideal gas at 1 bar, of rigid rotors with PBE0-D3(BJ)'s unscaled harmonic vibrations. The entropy of modes under about 100 cm⁻¹ is damped by Grimme's formula. Only one conformer counts, so entropies and free energies of floppy molecules are rough. All the methods share these terms, and the spin–orbit shift.", "charges_and_bond_orders": "Intrinsic charges and spin populations come from the DFT code's own form of intrinsic atomic orbitals, and bond orders are Wiberg–Mayer indices in similar orbitals.", "spin_orbit_coupling": "Its shift is that of self-consistent two-component PBE0, in a triple-zeta basis with spin–orbit core potentials on heavy atoms. A light degenerate radical has its first-order lowering instead, and a free F, Cl or Br atom has its hydride's shift plus that lowering (an atom's from the DFT code's built-in PBE atom)."}, "check_against_measurements": "This reaction counts as unchecked, as the check had too few cases like it. On 25 measured binding enthalpies of neutral ligands (mostly CO on transition metals, and amines and ethers on group 13), ωB97M-V is off by a mean of 13 kJ/mol (12%), and misses the marks that were set beforehand.", "check_of_the_search": "Of 139 random reactions that were searched again, with 2.5 times the effort and other random starts, 0 of 263 species and 2 of 32 saddles came out over 4 kJ/mol lower. The largest fall in a barrier was 41 kJ/mol (13%). The reaction enthalpies moved by a mean of 0.1 kJ/mol (0.04%). That leaves out 1 whose repeat hadn't ended.", "doubts": ["Some of these results are doubtful; see the notes after them."], "products_less_reactants": {"enthalpy_at_298_K_kJ_per_mol": {"ωB97M-V": 316.5, "PBE0-D3(BJ)": 298.2, "r²SCAN-D4": 284.2, "ωB97M(2)": 347.8, "CCSD(T)": 337.7}, "agreement": "The 5 values agree on its sign. They span 64 kJ/mol, or 20% of ωB97M-V's.", "its_parts_kJ_per_mol": {"ωB97M-V electronic energy": 348.1, "spin–orbit shift": -19.6, "PBE0-D3(BJ) zero-point energy": -16.2, "heating to 298 K": 4.3}, "PBE0-D3(BJ)_entropy_at_298_K_J_per_mol_K": 201, "ωB97M-V_Gibbs_energy_at_1_bar_kJ_per_mol": {"298 K": 257, "500 K": 217, "700 K": 179}, "D3(BJ)_dispersion's_part_of_PBE0's_value_kJ_per_mol": 36.9}, "the_broken_bond_in_PBE0-D3(BJ)": {"ligand": "tmeda", "binds": "by 2 of its 2 possible donor atoms", "distances_Å": {"Pt–N": [2.089, 2.09]}, "sum_of_those_bonds'_orders": 0.75, "ligand's_intrinsic_charge_e": 0.5, "ligand's_Bader_charge_e": 0.45, "electronic_energy_to_part_the_unrelaxed_fragments_kJ_per_mol": 510, "their_relaxation_afterwards_kJ_per_mol": {"the rest": -154, "the ligand": -27}}, "ceilings_on_the_rate": {"method": "A rough ceiling, as no path was searched: the equilibrium constant, times the rate at which the two products would rejoin if every collision of hard spheres 5 Å across did so, and at most kT/h. A barrier to rejoining, a change of spin or the need to line up makes the real rate lower, perhaps by powers of ten. It's the forward rate alone, in the high-pressure limit, so a small molecule at a reactor's pressure can be far slower, and a surface far faster. The rates aren't checked against measurements, and an error of 10 kJ/mol changes one 8-fold at 300 °C. The methods share their entropies, whose error can be tenfold too, and isn't in the spread.", "200 °C": {"log10_of_the_rate_per_s": {"ωB97M-V": -14.9, "PBE0-D3(BJ)": -12.9, "r²SCAN-D4": -11.4, "ωB97M(2)": -18.4, "CCSD(T)": -17.3}, "spread_across_methods_in_powers_of_ten": 7.0, "in_ωB97M-V": {"set_by": "the products' parting", "ΔH_kJ_per_mol": 316, "log10_of_the_prefactor_of_exp(−ΔH/RT)_per_s": 19.9}}, "300 °C": {"log10_of_the_rate_per_s": {"ωB97M-V": -8.9, "PBE0-D3(BJ)": -7.3, "r²SCAN-D4": -6.0, "ωB97M(2)": -11.8, "CCSD(T)": -10.9}, "spread_across_methods_in_powers_of_ten": 5.8, "in_ωB97M-V": {"set_by": "the products' parting", "ΔH_kJ_per_mol": 316, "log10_of_the_prefactor_of_exp(−ΔH/RT)_per_s": 19.8}}, "400 °C": {"log10_of_the_rate_per_s": {"ωB97M-V": -4.7, "PBE0-D3(BJ)": -3.3, "r²SCAN-D4": -2.2, "ωB97M(2)": -7.2, "CCSD(T)": -6.4}, "spread_across_methods_in_powers_of_ten": 4.9, "in_ωB97M-V": {"set_by": "the products' parting", "ΔH_kJ_per_mol": 315, "log10_of_the_prefactor_of_exp(−ΔH/RT)_per_s": 19.7}}}, "species": [{"species": "PtCl2(tmeda)", "name": "dichloro(tetramethylethylenediamine)platinum", "formula": "C6H16Cl2N2Pt", "spin": "singlet", "spins_tried": ["singlet", "triplet"], "starts_relaxed": {"by the learned potential": 46, "by DFT, until clearly higher": 3}, "in_PBE0-D3(BJ)": {"bonds_to_the_centre": [{"ligand": "Cl", "count": 2, "distances_Å": {"Pt–Cl": 2.276}, "bond_order": 0.56, "relaxed_force_constant_N_per_m": 218, "ligand's_intrinsic_charge_e": -0.52}, {"ligand": "tmeda", "count": 1, "binds": "by 2 of its 2 possible donor atoms", "distances_Å": {"Pt–N": [2.089, 2.09]}, "sum_of_those_bonds'_orders": 0.75, "ligand's_intrinsic_charge_e": 0.5}], "angles_degrees": {"Cl–Pt–Cl": [92], "Cl–Pt–N": [91, 176], "N–Pt–N": [86]}, "centre's_charge_e": {"intrinsic": 0.53, "Bader": 0.61}, "dipole_moment_D": 11.23, "highest_filled_level_eV": -6.1, "orbital_gap_eV": 5.39, "zero_point_energy_kJ_per_mol": 607.3, "entropy_at_298_K_J_per_mol_K": 484, "strongest_harmonic_infrared_bands_[cm⁻¹,km/mol]": [[355, 55], [840, 40], [1493, 60], [3026, 195], [3050, 82]], "atoms_Å": "Pt 0.000 0.000 0.000; Cl -1.559 -0.783 -1.462; Cl 1.603 0.030 -1.616; C 2.057 1.970 0.918; N 1.335 0.782 1.405; C 2.323 -0.244 1.776; C 0.503 1.170 2.563; C -0.579 0.151 2.800; N -1.376 -0.052 1.572; C -2.090 -1.336 1.676; C -2.371 1.020 1.398; H 2.654 1.685 0.057; H 1.336 2.723 0.607; H 2.694 2.367 1.716; H 2.866 -0.530 0.877; H 3.016 0.155 2.526; H 1.822 -1.125 2.170; H 0.065 2.142 2.337; H 1.127 1.288 3.457; H -0.141 -0.811 3.066; H -1.227 0.460 3.628; H -2.662 -1.491 0.765; H -1.364 -2.142 1.770; H -2.751 -1.323 2.550; H -3.085 1.008 2.229; H -2.886 0.851 0.455; H -1.876 1.987 1.352"}}, {"species": "PtCl2", "name": "platinum dichloride", "formula": "Cl2Pt", "spin": "triplet", "⟨S²⟩_in_ωB97M-V": 2.01, "spins_tried": ["singlet", "triplet"], "electronic_energies_of_other_low_spins_over_this_one_kJ_per_mol": {"broken-symmetry singlet (a mixture of spins, with ⟨S²⟩ = 1.01 in ωB97M-V)": {"ωB97M-V": 27.5, "PBE0-D3(BJ)": 25.1, "r²SCAN-D4": 24.1, "ωB97M(2)": 26.7}}, "starts_relaxed": {"by the learned potential": 18, "by DFT, until clearly higher": 7}, "in_PBE0-D3(BJ)": {"bonds_to_the_centre": [{"ligand": "Cl", "count": 2, "distances_Å": {"Pt–Cl": 2.145}, "bond_order": 0.94, "relaxed_force_constant_N_per_m": 319, "ligand's_intrinsic_charge_e": -0.28}], "angles_degrees": {"Cl–Pt–Cl": [180]}, "centre's_charge_e": {"intrinsic": 0.55, "Bader": 0.61}, "centre's_intrinsic_spin_population": 1.27, "dipole_moment_D": 0.0, "highest_filled_level_eV": -8.42, "orbital_gap_eV": 3.24, "zero_point_energy_kJ_per_mol": 6.0, "entropy_at_298_K_J_per_mol_K": 286, "strongest_harmonic_infrared_bands_[cm⁻¹,km/mol]": [[436, 94]], "atoms_Å": "Pt 0.000 0.000 0.000; Cl -1.794 0.465 1.080; Cl 1.793 -0.467 -1.080"}}, {"species": "tmeda", "name": "tetramethylethylenediamine", "formula": "C6H16N2", "smiles": "CN(C)CCN(C)C", "spin": "singlet"}], "notes_on_the_results": {"doubts": ["PtCl2 has a degenerate ground state, whose spin–orbit lowering (about 8 kJ/mol to first order) is treated only roughly, and may be missed in part or wholly. Every method shares that error.", "The DFT code warned of PtCl2 in CCSD(T) (reference not lowest), so that method's value is less sure."]}, "run_times": ["search over shapes, conformers and spins, with the learned potential OrbMol-v2, 3 runs (3 to 27 atoms): 14 to 168 s each on 4 vCPUs (AMD EPYC, Intel Xeon).", "PBE0-D3(BJ) relaxations and vibrations, in the DFT code (27 atoms): 814 s on 16 vCPUs (Intel Xeon).", "single points in four functionals, with PBE0's charges and bond orders, in the DFT code (27 atoms): 523 s on 16 vCPUs (AMD EPYC).", "PBE0-D3(BJ) relaxations and vibrations, in the DFT code (3 atoms): 1,541 s on 4 vCPUs (AMD EPYC).", "single points in four functionals, with PBE0's charges and bond orders, in the DFT code, 2 runs (3 atoms): 136 to 309 s each on 4 vCPUs (AMD EPYC).", "PBE0-D3(BJ) relaxations and vibrations, in the DFT code (24 atoms): 144 s on 8 vCPUs (AMD EPYC).", "single points in four functionals, with PBE0's charges and bond orders, in the DFT code (24 atoms): 118 s on 8 vCPUs (AMD EPYC).", "PBE0 single points without and with spin–orbit coupling, in the DFT code, 2 runs (24 to 27 atoms): 15 to 55 s each on 8 vCPUs (AMD EPYC).", "CCSD(T) in a triple-zeta basis, and MP2 in a quadruple-zeta one, in the DFT code (27 atoms): 77 s on one H200.", "PBE0 single points without and with spin–orbit coupling, in the DFT code (3 atoms): 96 s on 4 vCPUs (AMD EPYC).", "CCSD(T) in a triple-zeta basis, and MP2 in a quadruple-zeta one, in the DFT code, 2 runs (3 atoms): 56 to 90 s each on 8 vCPUs (AMD EPYC).", "CCSD(T) in a triple-zeta basis, and MP2 in a quadruple-zeta one, in the DFT code (24 atoms): 295 s on 32 vCPUs (AMD EPYC).", "PBE0-D3(BJ) single points of the two unrelaxed fragments, in the DFT code (3 atoms): 26 s on 8 vCPUs (AMD EPYC)."]}